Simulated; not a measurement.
{"formula": "TiRuIrIn", "space_group": "F-43m", "property": "band gap", "method": {"name": "HSE06, without phonons or spin–orbit coupling, but for the values that name the coupling", "program": "dft"}, "notes": ["HSE06's band edges were sought on its k-mesh, at points where the ground state's bands lie at or near their edges, and where its own levels pointed to a narrower gap. So a place that symmetry doesn't fix is usually taken from those bands, and is only rough.", "The change that spin–orbit coupling makes to the gap is from HSE06 made self-consistent with it.", "Coordinates of k are in the reciprocal axes of the conventional cell."], "caution": "Some of these results are doubtful; see the notes after them.", "structure": {"cell": {"a": 6.279}, "sites": [["Ti", "4a", 0, 0, 0], ["Ru", "4c", 0.25, 0.25, 0.25], ["Ir", "4d", 0.75, 0.75, 0.75], ["In", "4b", 0.5, 0.5, 0.5]], "relaxed_in": "r²SCAN", "starting_structure": "a calculated one from the Alexandria database"}, "values": {"band_gap_eV": 0.24, "gap_type": "indirect, but nearly direct", "valence_top_at": "Γ", "conduction_bottom_at": "near k = (0.67, 0, 0)", "least_direct_gap_eV": 0.27, "least_direct_gap_at": "Γ", "band_gap_with_spin_orbit_eV": 0.26, "gap_type_with_spin_orbit": "indirect", "least_direct_gap_with_spin_orbit_eV": 0.31}, "ground_state": {"method": "r²SCAN", "program": "dft", "energy_above_hull_meV_per_atom": 0, "band_gap_eV": 0.0, "band_gap_with_spin_orbit_eV": 0.0, "magnetic_order": "none"}, "notes_on_the_results": {"notes": ["In so narrow a gap the coupling may have inverted the bands, which this calculation doesn't check.", "The remaining notes are on the crystal's structure and ground state.", "The ground state's bands, in r²SCAN, touch or overlap only slightly, and that functional can close a real gap."], "on_the_method": {"known_error": "In our tests on 13 compounds of Ru, Rh or Os without moments, to which it gave under 2.3 eV, HSE06's gap was always wider than the measured one, by 0.35 eV on average."}}, "run_times": {"this_property": ["HSE06 single point with band energies, 4 runs (4 atoms, 6×6×6 k-mesh): from 14 s (bands at 2 k-points) to 18 s (bands at 1 k-point) on 16 vCPUs (AMD EPYC), summing to 63 s.", "HSE06+SOC single point (4 atoms, 6×6×6 k-mesh): 54 s on 16 vCPUs (AMD EPYC).", "HSE06+SOC single point with band energies, 6 runs (4 atoms, 6×6×6 k-mesh): from 1.8 min (bands at 5 k-points) to 2.9 min (bands at 15 k-points) on 16 vCPUs (AMD EPYC), summing to 13 min.", "Together these used 4.1 vCPU-hours."]}}